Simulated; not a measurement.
{"formula": "TiNb2B6", "space_group": "P6/mmm", "property": "electric field gradients and quadrupole couplings", "method": {"name": "r²SCAN", "program": "dft", "known_error": "In our tests on 74 crystals, 83 quadrupole couplings of various elements lay typically 10% from the measured ones, and within 25% four times in five, though small ones can be far off."}, "notes": ["The gradients are for atoms at rest. Vzz is the tensor's principal value of largest size. A coupling is the size of eQVzz/h, for the isotope's tabulated quadrupole moment Q (Stone, IAEA, INDC(NDS)-0833, 2021)."], "caution": "Some of these results are doubtful; see the notes after them.", "values": {"sites": {"Ti": {"Vzz_1e21_V_per_m2": 1.7, "asymmetry": 0.0, "isotope": "49Ti", "quadrupole_coupling_size_MHz": 10.2, "highest_NQR_line_MHz": 2.18}, "Nb": {"Vzz_1e21_V_per_m2": 4.79, "asymmetry": 0.0, "isotope": "93Nb", "quadrupole_coupling_size_MHz": 37.1, "highest_NQR_line_MHz": 6.18}, "B": {"Vzz_1e21_V_per_m2": -0.14, "asymmetry": 0.79, "Vzz_axis": "at right angles to c", "isotope": "11B", "quadrupole_coupling_size_MHz": 0.136, "highest_NQR_line_MHz": 0.075}}}, "structure": {"cell": {"a": 5.338, "c": 3.281}, "sites": [["Ti", "1a", 0, 0, 0], ["Nb", "2c", "1/3", "2/3", 0], ["B", "6k", 0.3302, 0, 0.5]], "relaxed_in": "r²SCAN", "starting_structure": "a guess, made by putting other elements into a known structure and scaling its cell"}, "ground_state": {"method": "r²SCAN", "program": "dft", "energy_above_hull_meV_per_atom": 0, "magnetic_order": "none"}, "notes_on_the_results": {"notes": ["By Löwdin's projections, B's p orbital along the axis of Vzz holds 0.86 electrons, and the two across it 0.88 each on average. These counts move charge from anions to cations, so they compare only between sites with like neighbours, and to about 0.03 electron. In our tests an imbalance of under 0.2 electron followed the gradient poorly.", "At Ti and Nb, a coarser mesh of k-points may change the gradient by up to a quarter, or by 0.04 × 10²¹ V/m² where it is small."]}, "run_times": {"this_property": ["r²SCAN single point with electric field gradients (9 atoms, 5,625 k-points): 7 s on 16 vCPUs (AMD EPYC).", "r²SCAN single point with electric field gradients (9 atoms, 2,736 k-points): 14 s on 4 vCPUs (AMD EPYC).", "r²SCAN single point (9 atoms, 1,215 k-points): 9 s on 4 vCPUs (AMD EPYC).", "Together these used 3.4 vCPU-minutes."]}}